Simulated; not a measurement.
{"formula": "CsCuSb2Cl8", "space_group": "P-1", "property": "relaxed structure and formation energy", "method": {"name": "r²SCAN+rVV10", "program": "dft"}, "notes": ["The values with spin–orbit coupling rest on a further run, with no atom moved. All the others leave it out.", "The hull is built from a list of measured and predicted phases of these elements, in the same method. Most of those were relaxed by a learned potential and then loosely by DFT, which in a few left the potential's cell as it was.", "In our tests the cohesive energies of 22 transition metals missed by 0.4 eV per atom on average, and a compound carries its elements' errors in proportion.", "A label such as Cl1 counts that element's sites, in the structure's order.", "The formation energy is relative to bcc Cs, fcc Cu, rhombohedral Sb and Cl₂ molecules.", "Our list of phases has no other structure of this formula, so none was compared.", "r²SCAN binds monovalent Cu in halides too weakly against divalent Cu and the metal, by 0.3 to 0.5 eV for each Cu atom in our tests against measurement. So it makes the real CuCl, CuBr and CuI unstable, and halides with less Cu too stable.", "r²SCAN+rVV10 puts Cu's and Ag's filled d levels too high, so such a compound's gap is typically 1 to 2 eV too narrow, and can close."], "caution": "Some of these results are doubtful; see the notes after them.", "values": {"formation_energy_eV_per_atom": -1.22, "energy_above_hull_meV_per_atom": 43, "cohesive_energy_eV_per_atom": 2.97, "band_gap_eV": 1.36, "gap_is_direct": true, "least_direct_gap_eV": 1.36, "density_g_per_cm3": 3.38, "volume_Å3_per_atom": 29.65, "magnetic_order": "none", "formation_energy_with_spin_orbit_eV_per_atom": -1.215, "band_gap_with_spin_orbit_eV": 1.3, "least_direct_gap_with_spin_orbit_eV": 1.3, "dimensions_of_bonding": 3, "is_polar": false, "nearest_neighbours_Å": {"Cu–Cl": 2.11, "Sb–Cl": 2.37, "Cs–Cl": 3.56}, "neighbours": {"Cs": "12 Cl at 3.56 to 3.91 Å [CsCl₁₂ cuboctahedron]", "Cu": "2 Cl at 2.11 Å (180° apart)", "Sb": "6 Cl (3 at 2.37 to 2.44 and 3 at 2.88 to 3.27 Å)", "Cl1": "1 Sb at 2.43 Å and 1 Cs at 3.62 Å", "Cl2": "3 Sb (1 at 2.44, 1 at 3.21 and 1 at 3.27 Å) and 1 Cs at 3.62 Å", "Cl3": "1 Sb at 2.37 Å and 2 Cs at 3.85 and 3.91 Å", "Cl4": "1 Cu at 2.11 Å, 1 Sb at 2.88 Å (Cu–Cl–Sb 113°) and 2 Cs at 3.56 and 3.69 Å"}, "shortest_distances_of_other_pairs_Å": {"Sb–Sb": 3.93}, "lowest_mixture_of_other_formulas": [{"formula": "CsSb4Cl13", "space_group": "I-4", "share_of_atoms": 0.6, "formation_energy_eV_per_atom": -1.262, "structure_is_by_analogy": true}, {"formula": "Cs3Sb2Cl9", "space_group": "P-3m1", "share_of_atoms": 0.233, "formation_energy_eV_per_atom": -1.716, "structure_is_from": "the Materials Project"}, {"formula": "Cu3Cl4", "space_group": "I-42m", "share_of_atoms": 0.146, "formation_energy_eV_per_atom": -0.725, "structure_is_from": "OQMD"}, {"formula": "Cu", "share_of_atoms": 0.021}], "energy_above_that_mixture_meV_per_atom": 43}, "structure": {"cell": {"a": 5.636, "b": 8.152, "c": 8.542, "alpha": 74.72, "beta": 85.91, "gamma": 70.07}, "sites": [["Cs", "1a", 0, 0, 0], ["Cu", "1f", 0.5, 0, 0.5], ["Sb", "2i", 0.2905, 0.4524, 0.6891], ["Cl", "2i", 0.1208, 0.772, 0.6771], ["Cl", "2i", 0.1282, 0.5753, 0.3052], ["Cl", "2i", 0.3355, 0.3541, 0.9755], ["Cl", "2i", 0.4806, 0.0693, 0.723]], "relaxed_in": "r²SCAN+rVV10", "before_relaxation": {"source": "a calculated one from the Alexandria database", "space_group": "P-1", "cell": {"a": 5.78, "b": 8.679, "c": 8.967, "alpha": 79.16, "beta": 89.81, "gamma": 71.77}, "sites": [["Cs", "1a", 0, 0, 0], ["Cu", "1f", 0.5, 0, 0.5], ["Sb", "2i", 0.2785, 0.4319, 0.6996], ["Cl", "2i", 0.1281, 0.7234, 0.713], ["Cl", "2i", 0.1313, 0.5938, 0.3184], ["Cl", "2i", 0.3354, 0.338, 0.9692], ["Cl", "2i", 0.4679, 0.069, 0.7148]]}}, "notes_on_the_results": {"notes": ["DFT reaches this structure both by itself and after a learned potential has taken the relaxation's first steps. No distortion of lower symmetry was looked for, except any that an order of spins or orbitals brings, so the crystal may be unstable against one.", "The crystal's relaxation moved far from the starting structure.", "Through its 6 Cl, Sb shares edges with 2 Sb, and corners with 2 Sb (Sb–Cl–Sb 172°). That count leaves out Cs and Cu.", "No moments survive from a start with parallel spins.", "The band gap is direct, at the zone-boundary point k = (0.5, 0.5, 0.5). The conduction bands are as low at the zone-boundary point k = (0.5, 0, −0.5), to within 0.01 eV. Here k is in the reciprocal axes of the conventional cell."], "on_the_method": {"known_error": "On compounds with a large volume per atom in our tests, it missed measured formation enthalpies by 0.06 eV per atom and volumes by 1.7% on average. Its competing phases and elements may have used any of our builds. Put on one zero, their energies agreed within 0.13 meV per atom in nine of ten, but about one magnetic run in fifty ended in another state."}}, "run_times": {"relaxation_and_ground_state": ["The learned potential PET-MAD, first guess at the structure, which DFT may not use (12 atoms): 11 s on 4 vCPUs (Intel Xeon).", "r²SCAN+rVV10 single point, 3 runs (12 atoms): from 9 s (36 k-points, spin-polarised) to 18 s (112 k-points) on 16 vCPUs (Intel Xeon), summing to 37 s.", "r²SCAN+rVV10 single point (12 atoms, 24 k-points): 18 s on 4 vCPUs (Intel Xeon).", "r²SCAN+rVV10 relaxation, 3 runs (12 atoms): from 8 s (24 k-points, 2 steps) to 18 s (16 k-points, 9 steps) on 16 vCPUs (Intel Xeon), summing to 44 s.", "r²SCAN+rVV10 single point with band energies, 2 runs (12 atoms, 36 k-points): 13 s (bands at 29 k-points) and 14 s (bands at 114 k-points) on 16 vCPUs (Intel Xeon).", "r²SCAN+rVV10+SOC single point with band energies (12 atoms, 24 k-points, bands at 13 k-points): 20 s on 16 vCPUs (Intel Xeon).", "Together these used 36 vCPU-minutes."]}}